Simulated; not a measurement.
{"formula": "Ag2SnTeS2", "space_group": "Cmc2_1", "property": "infrared spectrum", "method": {"name": "r²SCAN+rVV10, from the harmonic vibrations at Γ and the Born charges, with the response to a field in r²SCAN", "program": "dft", "known_error": "In our tests of r²SCAN on 200 measured infrared and Raman lines of 41 crystals, half of the frequencies were within 1.6% and nine in ten within 7%, soft ones worst, but no intensity was compared with a measurement."}, "notes": ["By symmetry, the optical modes are 8A2, seen in Raman spectra alone; and 9A1 + 7B1 + 9B2, seen in both Raman and infrared spectra.", "Only a few kinds of bond are examined in naming a mode's motion, so it may also stretch others.", "The lines are at their harmonic, transverse frequencies. Stability away from Γ wasn't calculated. Intensities are areas, averaged over directions and for a mole of the formula as it's written. A relative one has the largest as 100, and is null where symmetry forbids the line. Brackets give the direction of the field that is absorbed. Only the main shares of the kinetic energy are given.", "The values leave out spin–orbit coupling.", "The remaining notes are on the crystal's structure and ground state.", "r²SCAN+rVV10 puts Cu's and Ag's filled d levels too high, so such a compound's gap is typically 0.6 to 1.1 eV too narrow, and can close."], "caution": "Some of these results are doubtful; see the notes after them.", "structure": {"cell": {"a": 12.358, "b": 7.323, "c": 7.091}, "sites": [["Ag", "8b", 0.1831, 0.1474, 0], ["Sn", "4a", 0, 0.3117, 0.4404], ["Te", "4a", 0, 0.3203, 0.8373], ["S", "8b", 0.1658, 0.1672, 0.3528]], "relaxed_in": "r²SCAN+rVV10", "starting_structure": "a calculated one from the Alexandria database"}, "values": {"infrared_active_lines": 25, "strongest_line_cm-1": 355, "its_intensity_km_per_mol": 311, "total_intensity_km_per_mol": 1151, "highest_polar_longitudinal_frequency_cm-1": 372, "lines": [{"frequency_cm-1": 19, "symmetry": "A2", "relative_intensity": null, "raman_active": true, "kinetic_energy": "Ag 61%, Te 27%"}, {"frequency_cm-1": 23, "symmetry": "A1 (∥ c)", "relative_intensity": 0, "raman_active": true, "kinetic_energy": "Ag 65%"}, {"frequency_cm-1": 26, "symmetry": "A2", "relative_intensity": null, "raman_active": true, "kinetic_energy": "Ag 80%"}, {"frequency_cm-1": 32, "symmetry": "B1 (∥ a)", "relative_intensity": 0, "raman_active": true, "kinetic_energy": "Ag 86%"}, {"frequency_cm-1": 40, "symmetry": "B1 (∥ a)", "relative_intensity": 1, "raman_active": true, "kinetic_energy": "Ag 61%, Sn 21%"}, {"frequency_cm-1": 50, "symmetry": "B2 (∥ b)", "relative_intensity": 0, "raman_active": true, "kinetic_energy": "Ag 74%"}, {"frequency_cm-1": 50, "symmetry": "A1 (∥ c)", "relative_intensity": 0, "raman_active": true, "kinetic_energy": "Ag 77%"}, {"frequency_cm-1": 54, "symmetry": "A2", "relative_intensity": null, "raman_active": true, "kinetic_energy": "Ag 59%, Sn 29%"}, {"frequency_cm-1": 59, "symmetry": "B2 (∥ b)", "relative_intensity": 0, "raman_active": true, "kinetic_energy": "Ag 48%, Sn 29%, Te 18%"}, {"frequency_cm-1": 59, "symmetry": "A1 (∥ c)", "relative_intensity": 0, "raman_active": true, "kinetic_energy": "Ag 35%, Sn 34%, Te 29%"}, {"frequency_cm-1": 86, "symmetry": "B2 (∥ b)", "relative_intensity": 1, "raman_active": true, "kinetic_energy": "Ag 58%, Te 23%, Sn 19%"}, {"frequency_cm-1": 87, "symmetry": "A1 (∥ c)", "relative_intensity": 0, "raman_active": true, "kinetic_energy": "Ag 54%, Sn 22%, Te 21%"}, {"frequency_cm-1": 99, "symmetry": "B1 (∥ a)", "relative_intensity": 5, "raman_active": true, "kinetic_energy": "Ag 53%, Te 39%"}, {"frequency_cm-1": 105, "symmetry": "B2 (∥ b)", "relative_intensity": 0, "raman_active": true, "kinetic_energy": "Ag 61%, Te 24%"}, {"frequency_cm-1": 106, "symmetry": "A2", "relative_intensity": null, "raman_active": true, "kinetic_energy": "Te 71%, Ag 25%"}, {"frequency_cm-1": 112, "symmetry": "A2", "relative_intensity": null, "raman_active": true, "kinetic_energy": "Ag 59%, Sn 31%"}, {"frequency_cm-1": 120, "symmetry": "B1 (∥ a)", "relative_intensity": 0, "raman_active": true, "kinetic_energy": "Ag 42%, Te 28%, Sn 24%"}, {"frequency_cm-1": 151, "symmetry": "A1 (∥ c)", "relative_intensity": 5, "raman_active": true, "kinetic_energy": "Te 51%, Sn 43%"}, {"frequency_cm-1": 162, "symmetry": "B2 (∥ b)", "relative_intensity": 6, "raman_active": true, "kinetic_energy": "Te 55%, Sn 39%"}, {"frequency_cm-1": 167, "symmetry": "A1 (∥ c)", "relative_intensity": 52, "raman_active": true, "kinetic_energy": "Sn 48%, Te 48%"}, {"frequency_cm-1": 178, "symmetry": "B2 (∥ b)", "relative_intensity": 12, "raman_active": true, "kinetic_energy": "Sn 59%, Te 40%"}, {"frequency_cm-1": 209, "symmetry": "B2 (∥ b)", "relative_intensity": 51, "raman_active": true, "kinetic_energy": "S 84%", "motion": "stretches Ag–S"}, {"frequency_cm-1": 212, "symmetry": "B1 (∥ a)", "relative_intensity": 23, "raman_active": true, "kinetic_energy": "S 94%", "motion": "stretches Ag–S"}, {"frequency_cm-1": 216, "symmetry": "A2", "relative_intensity": null, "raman_active": true, "kinetic_energy": "S 94%", "motion": "stretches Ag–S"}, {"frequency_cm-1": 216, "symmetry": "A1 (∥ c)", "relative_intensity": 39, "raman_active": true, "kinetic_energy": "S 81%", "motion": "stretches Ag–S"}, {"frequency_cm-1": 233, "symmetry": "A1 (∥ c)", "relative_intensity": 15, "raman_active": true, "kinetic_energy": "S 87%", "motion": "stretches Ag–S"}, {"frequency_cm-1": 239, "symmetry": "A2", "relative_intensity": null, "raman_active": true, "kinetic_energy": "S 88%", "motion": "stretches Ag–S"}, {"frequency_cm-1": 241, "symmetry": "B1 (∥ a)", "relative_intensity": 0, "raman_active": true, "kinetic_energy": "S 88%", "motion": "stretches Ag–S"}, {"frequency_cm-1": 247, "symmetry": "B2 (∥ b)", "relative_intensity": 0, "raman_active": true, "kinetic_energy": "S 96%", "motion": "stretches Ag–S"}, {"frequency_cm-1": 332, "symmetry": "B2 (∥ b)", "relative_intensity": 44, "raman_active": true, "kinetic_energy": "S 91%", "motion": "stretches Sn–S"}, {"frequency_cm-1": 341, "symmetry": "A1 (∥ c)", "relative_intensity": 14, "raman_active": true, "kinetic_energy": "S 89%", "motion": "stretches Sn–S"}, {"frequency_cm-1": 353, "symmetry": "A2", "relative_intensity": null, "raman_active": true, "kinetic_energy": "S 77%, Sn 23%", "motion": "stretches Sn–S"}, {"frequency_cm-1": 355, "symmetry": "B1 (∥ a)", "relative_intensity": 100, "raman_active": true, "kinetic_energy": "S 78%, Sn 22%", "motion": "stretches Sn–S"}]}, "ground_state": {"method": "r²SCAN+rVV10", "program": "dft", "energy_above_hull_meV_per_atom": 79, "magnetic_order": "none"}, "notes_on_the_results": {"notes": ["The Born charges, as means over directions and each element's atoms, are 1.16 for Ag, 3.08 for Sn, −1.41 for Te and −1.99 for S. A line's dipole needn't follow from the mean Born charges, since their principal values run from −2.69 to −0.51 for Te and from −2.69 to −1.56 for S.", "The lowest vibration at Γ, at 19 cm⁻¹, is too near zero to tell whether the crystal would distort."]}, "run_times": {"this_property": ["r²SCAN+rVV10 finite-difference Γ-point phonons with their ground state (12 atoms, 120 k-points): 4.5 min on 16 vCPUs (Intel Xeon).", "r²SCAN DFPT permittivity and Born charges with their ground state (12 atoms, 120 k-points, further k-points of its own for the field's response): 92 s on 16 vCPUs (AMD EPYC).", "Together these used 96 vCPU-minutes."]}}